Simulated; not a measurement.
{"material": "amorphous Ta₁₆Zr₁₅La₅Te₆₄ oxide", "family": "optical oxide films and glasses", "design": {"base": "Te", "second": "Zr", "second_percent": 15, "third": "Ta", "third_percent": 16, "fourth": "La", "fourth_percent": 5}, "nominal_atomic_percent": {"La": 1.64, "O": 67.27, "Ta": 5.24, "Te": 20.95, "Zr": 4.91}, "method": "The learned potential PET-MAD-S 1.6 cooled 6 melts of about 100 atoms (starting temperature 2800 to 3300 K) at 62 to 73 K/ps, with its pressure corrected to DFT's, to 45% of their starting temperature, and then to 300 K in a few ps. r²SCAN+rVV10 then relaxed each glass's atoms and volume at 0 K. Springs kept the hot anions from pairing. So fast a quench leaves more disorder than a real glass has, and the composition may really crystallise or unmix. VASP then calculated the cells in r²SCAN+rVV10 at one k-point, without spin. A learned potential proposes how the ions follow a strain or a field, and directions in which it slides are pinned. That can leave one cell's modulus a fifth too high. The moduli are Voigt's averages, an upper bound. Neighbours are counted within 1.32 times the cation's usual distance to its three nearest anions, and their means are over the cations. The mean bond length averages each kind of bond's median. The formation energy is from the elements' crystals and molecules, with no correction. The electrons' responses are plain r²SCAN's. The spectrum is of independent electrons on a finer mesh, with the empty bands raised by HSE06's shift. Tauc's line is fitted where α is 30,000 to 200,000 per cm, and no gap is given where it ends well below the cells' lowest transitions. The index is at 633 nm, from ε∞ in a finite field, with that spectrum's dispersion.", "check_against_measurements": {"summary": "Against measurements on dense films and bulk glasses of oxides and oxynitrides, this method's mean error, and its root-mean-square error in a change, were: density 1% low and 5% (45 cases); Young's modulus 18% low and 21% (29 cases); index 1% high and 3% (34 cases); dielectric constant κ 3% low and 37% (76 cases); Tauc gap 13% low and 23% (31 cases, and 1 with no value). Over amorphous materials of all sorts, they were 1% high and 2% for 50 bond lengths, and 1% high and 13% for 53 coordination numbers. No formation energy or thermal conductivity was compared.", "properties": {"density": {"bar": "met", "least_change_taken_as_resolved": "12%"}, "Young's modulus": {"bar": "missed, with an error in a change of 21% (23% among films), against a bar of 11% and 64% for predicting no change", "least_change_taken_as_resolved": "26%"}, "refractive index": {"bar": "missed, with an error in a change of 4.1% among films, against a bar of 3.5% and 19% for predicting no change", "least_change_taken_as_resolved": "7%"}, "dielectric constant κ": {"bar": "missed, with an error in a change of 37% (45% among films), against a bar of 15% and 90% for predicting no change", "least_change_taken_as_resolved": "57%"}, "Tauc gap": {"bar": "missed, with an error in a change of 23%, against a bar of 9% and 39% for predicting no change", "least_change_taken_as_resolved": "26%"}, "mean bond length": {"bar": "missed, with an error in a change of 2.7% among films, against a bar of 2% and 22% for predicting no change", "least_change_taken_as_resolved": "4%"}, "mean coordination number": {"bar": "missed, with an error in a change of 13% (15% among films), against a bar of 10% and 69% for predicting no change", "least_change_taken_as_resolved": "17%"}}}, "density_g_per_cm3": {"mean": 5.851, "standard_error": 0.048, "cells": 6}, "youngs_modulus_gpa": {"mean": 57.092, "standard_error": 2.129, "cells": 6}, "refractive_index": {"mean": 2.148, "standard_error": 0.016, "cells": 4}, "static_dielectric_constant": {"mean": 20.377, "standard_error": 0.656, "cells": 4}, "tauc_gap_ev": {"mean": 3.69, "standard_error": 0.046, "cells": 4}, "mean_coordination": {"mean": 4.675, "standard_error": 0.028, "cells": 6}, "mean_bond_length_angstrom": {"mean": 2.029, "standard_error": 0.006, "cells": 6}, "formation_energy_ev_per_atom": {"mean": -1.954, "standard_error": 0.021, "cells": 6}, "neighbours": {"La": {"O": {"number": 7.8, "median_distance_angstrom": 2.52}}, "O": {"La": {"number": 0.193, "median_distance_angstrom": 2.52}, "Ta": {"number": 0.459, "median_distance_angstrom": 1.976}, "Te": {"number": 1.16, "median_distance_angstrom": 1.932}, "Zr": {"number": 0.462, "median_distance_angstrom": 2.121}}, "Ta": {"O": {"number": 5.812, "median_distance_angstrom": 1.976}}, "Te": {"O": {"number": 3.73, "median_distance_angstrom": 1.932}}, "Zr": {"O": {"number": 6.448, "median_distance_angstrom": 2.121}}}, "spectrum": {"note": "Near and below the gap it includes the defect states that so fast a quench leaves.", "photon_energy_ev": [2.7, 3.2, 3.7, 4.2, 4.7, 5.2, 5.7, 6.2, 6.7], "epsilon_2": [0.0, 0.0, 0.011, 0.442, 1.356, 2.637, 4.179, 5.331, 5.746]}, "notes_on_the_results": {"remarks": ["HSE06's highest filled and lowest empty levels at Γ, which may be a defect's, lie 4.11, 3.88, 3.84, 3.52 eV apart in the cells. It puts the six levels on each side of the gap 0.90 eV further apart, on average, than r²SCAN does.", "Tauc's line is fitted to the cells' mean r²SCAN spectrum of independent electrons, raised by that much, where α is 30,000 to 200,000 cm⁻¹. α first reaches 10,000 cm⁻¹ at 4.00 eV and 100,000 cm⁻¹ at 4.65 eV.", "The cells' own indices are 2.154, 2.130, 2.191, 2.118, and those cells' mean density is 5.894 g/cm³."]}, "run_times": ["melt and quench on the learned potential PET-MAD-S 1.6, 6 runs (98 to 104 atoms): 3,683 to 5,602 s each on 4 vCPUs (Intel Xeon).", "r²SCAN+rVV10 relaxation in VASP, 6 runs (98 to 104 atoms): 401 to 1,350 s each on 16 vCPUs (AMD EPYC, Intel Xeon).", "r²SCAN response to a field in VASP, 4 runs (98 to 104 atoms): 2,039 to 3,734 s each on 16 vCPUs (AMD EPYC, Intel Xeon).", "r²SCAN+rVV10 force constants in VASP, 4 runs (98 to 104 atoms): 480 to 799 s each on 16 vCPUs (AMD EPYC, Intel Xeon).", "r²SCAN+rVV10 elastic constants in VASP, 6 runs (98 to 104 atoms): 810 to 1,613 s each on 16 vCPUs (AMD EPYC, Intel Xeon).", "HSE06 levels in VASP, 4 runs (98 to 104 atoms): 232 to 400 s each on 16 vCPUs (AMD EPYC, Intel Xeon).", "r²SCAN optical spectrum in VASP, 4 runs (98 to 104 atoms): 537 to 852 s each on 16 vCPUs (Intel Xeon)."]}